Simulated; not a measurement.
{"formula": "Sc2TiCo2", "space_group": "Immm", "property": "electric field gradients and quadrupole couplings", "method": {"name": "r²SCAN", "program": "dft", "known_error": "In our tests on 74 crystals, none a known magnet or with a U, 83 quadrupole couplings lay typically 10% from the measured ones, but small ones can be far off, and in four salts with nearly degenerate d orbitals Fe's Mössbauer splittings were mostly 1.6 to 3 times too large."}, "notes": ["The gradients are for atoms at rest. Vzz is the tensor's principal value of largest size. A coupling is the size of eQVzz/h, for the isotope's tabulated quadrupole moment Q (Stone, IAEA, INDC(NDS)-0833, 2021).", "The gradients are those of the magnetic state, whose order, uneven filling of the orbitals or slight distortion can give a site a gradient or an asymmetry that the structure's symmetry forbids. Where it makes a site's atoms differ, the largest is given. An NQR line leaves out the hyperfine field of that order, which would split it.", "The remaining notes are on the crystal's structure and ground state.", "r²SCAN puts the magnetic metals Cr, Fe and Co too low in energy beside many of their compounds, so one that has been made can seem unstable, most of all where that element is among its competing phases."], "caution": "Some of these results are doubtful; see the notes after them.", "structure": {"cell": {"a": 3.724, "b": 5.275, "c": 8.343}, "sites": [["Sc", "4i", 0, 0, 0.2958], ["Ti", "2b", 0, 0.5, 0.5], ["Co", "4g", 0, 0.2834, 0]], "relaxed_in": "r²SCAN", "starting_structure": "a calculated one from the Alexandria database"}, "values": {"sites": {"Sc": {"Vzz_1e21_V_per_m2": -2.43, "asymmetry": 0.77, "Vzz_axis": "along c", "isotope": "45Sc", "quadrupole_coupling_size_MHz": 12.9, "highest_NQR_line_MHz": 2.59}, "Ti": {"Vzz_1e21_V_per_m2": 4.67, "asymmetry": 0.47, "isotope": "49Ti", "quadrupole_coupling_size_MHz": 27.9, "highest_NQR_line_MHz": 5.84}, "Co": {"Vzz_1e21_V_per_m2": -2.04, "asymmetry": 0.74, "isotope": "59Co", "quadrupole_coupling_size_MHz": 20.8, "highest_NQR_line_MHz": 4.19}}}, "ground_state": {"method": "r²SCAN", "program": "dft", "energy_above_hull_meV_per_atom": 122, "magnetic_order": "antiferromagnetic", "kind_of_order_is_decided_in_this_method": false}, "notes_on_the_results": {"notes": ["At Ti and Co, a coarser mesh of k-points may change the gradient by up to a quarter, or by 0.04 × 10²¹ V/m² where it is small.", "The remaining notes are on the crystal's structure and ground state.", "The magnetic order is undecided, since the lowest states are too close to rank with confidence. DFT often gives a metal weak moments that the real one lacks, so this one's may not be real."]}, "run_times": {"this_property": ["r²SCAN single point with electric field gradients, 2 runs (10 atoms, spin-polarised): 87 s (1,152 k-points) and 3.2 min (2,816 k-points) on 16 vCPUs (AMD EPYC)."]}}